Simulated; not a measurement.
{"fragment": "SiH2OCH(CH2N(CH3)2)(CH3)", "formula": "SiC5H14NO", "face": "NiSi(010)", "about": "Part of a network of reactions for the thermal atomic layer deposition of NiSi on itself. The slab was cut from the crystal at rev-vdW-DF2's lattice (a = 5.156, b = 3.364, c = 5.600 Å), and is 6.7 Å thick, with its lowest 40% of atoms held and Ni and Si outermost. In rev-vdW-DF2 its surface energy is 16% above that of the lowest face that was tried, (111), at chemical potentials midway between those of the film's equilibria with its two neighbouring solids. In rev-vdW-DF2's tests of this slab with Cl, CO and an adatom, a finer k-mesh than the energies' moved an energy of adsorption by up to 0.01 eV (0.9%), a wider cell (where the site was the same) by 0.05 eV (3.9%), and more held layers by 0.03 eV (2.3%), where the percentages are of those energies' mean size. Large adsorbates in the wide cell also shift the top atoms sideways, by up to 0.5 Å, which those tests don't cover. ", "method": "Plane-wave PAW DFT. rev-vdW-DF2 made the structures and vibrations, from starts that learned potentials proposed, and r²SCAN+rVV10, optB88-vdW and RPBE are single points on those structures. optB88-vdW is close kin to rev-vdW-DF2, so their agreement shows little, and RPBE has no dispersion, so it binds large fragments too weakly. A star marks what is adsorbed. Each fragment is alone in its cell on a clean face, where a film that grows is crowded and rough. Energies are electronic, with no zero-point energy unless they say so. The slab is Ni40Si40, with its lowest 32 atoms held, in a cell of 1.16 nm² by 25 Å, with a dipole correction. Its k-mesh is 2×2 shifted for structures and 3×3 shifted for energies, which are extrapolated from a Gaussian smearing of 0.2 eV. Each energy had a search for lower electronic states. rev-vdW-DF2's also tested for a magnet, and the other methods have spin only where it found one. Free molecules and solids were relaxed in rev-vdW-DF2 too, in cells and meshes of their own, and each method has one cutoff for them and the slab. Atoms count as bonded within 1.22 times the sum of their covalent radii plus 0.1 Å, and hollows of different stacking aren't told apart. Wavenumbers are with the slab held still, so by the reduced mass the stretch of a bond to one of its atoms is too low, by up to about half where that atom is much the lighter.", "search": "The learned potential PET-MAD relaxed 112 starts, which were made by docking it at random sites. It then tried 96 changes to the lowest. Another learned potential relaxed 144 more starts. DFT relaxed 5 of the proposed structures.", "known_errors": ["Against 9 binding energies of H, O and small molecules on Ru, Rh and Ir, derived from measurements, the mean absolute error was 0.33 eV (29% of the mean size) in rev-vdW-DF2, 0.49 (43%) in r²SCAN+rVV10, 0.33 (29%) in optB88-vdW and 0.29 (25%) in RPBE. In rev-vdW-DF2, all of them were too strong. RPBE's error is mostly that of NH₃ and two alkanes, which it binds too weakly or not at all. In rev-vdW-DF2, 7 differences between them of over 0.2 eV (0.61 on average) were 25% off, and 100% had the right sign. So rev-vdW-DF2 missed our pass mark (0.2 eV and 25%, with differences under 50% off and 85% right in sign). Trends between faces are barely tested. No measured case had a halogen, a precursor or a large ligand, or was on Mo or a compound.", "A random 75 early fragments were searched again, about three times as hard and from another seed. In rev-vdW-DF2 that found a state over 0.1 eV lower (3% of a mean formation energy) in 6 of them, by at most 0.8 eV. The larger ones among them had had about 50 to 65 starts on PET-MAD, where later ones have 112."], "first_starts_that_became_something_else_on_PET-MAD": {"SiHOCH(CH2N(CH3)2)(CH3)* + H*": 11, "cyclo[CH(CH3)CH2N(CH3)2SiHO]* + H*": 4, "cyclo[CH(CH3)CH2N(CH3)2SiH2O]*": 3, "dmap* + SiH2*": 3, "others": 1}, "formation_energy_eV": {"reaction": "5 CH4(g) + NH3(g) + H2O(g) + SiH4(g) → SiH2OCH(CH2N(CH3)2)(CH3)* + 7.5 H2(g)", "rev-vdW-DF2": 1.87, "r²SCAN+rVV10": 1.99, "optB88-vdW": 1.9, "RPBE": 5.13, "range": "3.26 eV, 120% of their mean size (0.12 eV without RPBE)", "signs": "agree"}, "in_rev-vdW-DF2": {"bonded": "N to 1 Si; O to 1 Si; Si to 1 Ni and 2 Si; H to 1 Ni", "bonds_to_the_slab_Å": {"N10–Si(s)": [2.2], "O19–Si(s)": [1.88], "Si20–Ni(s)": [2.3], "Si20–Si(s)": [2.36, 2.74], "H22–Ni(s)": [1.55]}, "own_bonds_Å": {"C1–C5": 1.51, "C5–C7": 1.53, "C7–N10": 1.49, "N10–C11": 1.48, "N10–C15": 1.49, "C5–O19": 1.46, "O19–Si20": 1.86, "Si20–H21": 1.5, "Si20–H22": 1.73}, "bader_charge_e": -0.41, "bader_charges_e": {"C1": 0.02, "C5": 0.42, "C7": 0.28, "N10": -1.05, "C11": 0.27, "C15": 0.27, "O19": -1.4, "Si20": 1.51}, "work_function_eV": {"clean": 5.01, "with_it": 3.43}, "d_band_centre_of_the_bonded_atoms_when_clean_eV": -1.77, "largest_move_of_a_slab_atom_Å": 0.18, "poses_and_their_eV_above_it_on_the_structures_mesh": [["N to 1 Si; O to 1 Si; Si to 1 Ni and 2 Si; H to 1 Ni", 0.0], ["N to 1 Si; O to 1 Si; Si to 1 Ni and 2 Si; H to 1 Ni", 0.09], ["N to 1 Si; O to 1 Si; Si to 1 Ni and 2 Si; H to 1 Ni", 0.17], ["N to 1 Si; O to 1 Si; Si to 2 Ni and 1 Si; H to 1 Ni", 0.18]], "structure_Å": "C1 0.00 0.00 3.60; H2 0.39 0.98 3.30; H3 -0.82 0.15 4.32; H4 0.81 -0.54 4.10; C5 -0.46 -0.80 2.40; H6 0.38 -0.86 1.66; C7 -0.97 -2.21 2.73; H8 -1.07 -2.33 3.82; H9 -1.96 -2.36 2.28; N10 -0.09 -3.29 2.22; C11 -0.63 -4.59 2.67; H12 -1.68 -4.68 2.36; H13 -0.05 -5.40 2.22; H14 -0.57 -4.65 3.77; C15 1.29 -3.16 2.78; H16 1.77 -2.24 2.43; H17 1.23 -3.18 3.88; H18 1.89 -4.01 2.42; O19 -1.55 -0.11 1.72; Si20 -1.85 1.72 1.53; H21 -1.83 2.16 2.96; H22 -3.55 1.38 1.62; Si(s) 0.13 -3.12 0.04; Si(s) -2.19 -0.53 0.00; Si(s) -0.06 2.17 0.06; Ni(s) -3.57 1.27 0.07"}, "run_times": ["a search for a fragment's poses with the learned potential PET-MAD (102 atoms): 855 s on 16 vCPUs (AMD EPYC).", "relaxations with a learned potential, and not DFT (102 atoms): 36 s on one shared H100.", "rev-vdW-DF2 relaxation of a slab, 6 runs (80 to 102 atoms): 40 to 447 s each on 16 vCPUs (AMD EPYC, Intel Xeon).", "rev-vdW-DF2 single point on a slab, with a search for lower electronic states, 3 runs (80 to 102 atoms): 38 to 545 s each on 16 vCPUs (AMD EPYC, Intel Xeon).", "r²SCAN+rVV10 single point on a slab, with a search for lower electronic states, 2 runs (80 to 102 atoms): 271 to 477 s each on 16 vCPUs (Intel Xeon).", "optB88-vdW single point on a slab, with a search for lower electronic states, 2 runs (80 to 102 atoms): 35 to 132 s each on 16 vCPUs (AMD EPYC, Intel Xeon).", "RPBE single point on a slab, with a search for lower electronic states, 2 runs (80 to 102 atoms): 28 to 86 s each on 16 vCPUs (AMD EPYC, Intel Xeon).", "rev-vdW-DF2 force constants of an adsorbate by finite differences in the DFT code, 4 runs (102 atoms): 432 to 1,216 s each on 16 vCPUs (AMD EPYC, Intel Xeon)."]}